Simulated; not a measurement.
{"formula": "ZrCo2Si2", "space_group": "I4/mmm", "property": "electron–phonon coupling and superconductivity", "method": {"name": "Harmonic phonons and their coupling to the electrons by linear response in r²SCAN, without spin–orbit coupling, and then the isotropic Eliashberg equations, with an assumed μ* of 0.13, the conventional value (arXiv:cond-mat/9604124), which we take at the phonons' root mean square energy", "program": "dft", "known_error": "In our tests on 39 superconductors it gave 0.3 to 5.5 times the measured transition temperature, and typically 1.3 times, on 20 its λ was typically 1.5 times the value inferred from experiment, and a few metals that hardly superconduct, or don't, got transitions of up to 12 K."}, "notes": ["The mesh of phonons stands for a supercell 11 Å wide. The electrons' smearing of 0.4 eV, with which the phonons were calculated, can hide a weak charge-density wave. For the sums over the Fermi surface, the phonons and their coupling were interpolated onto a much denser mesh.", "A transition temperature of zero means that none was found down to 0.1 K."], "caution": "Some of these results are doubtful; see the notes after them.", "structure": {"cell": {"a": 3.72, "c": 9.598}, "sites": [["Zr", "2a", 0, 0, 0], ["Co", "4d", 0, 0.5, 0.25], ["Si", "4e", 0, 0, 0.3772]], "relaxed_in": "r²SCAN", "starting_structure": "a calculated one from the Materials Project"}, "values": {"electron_phonon_coupling_lambda": 0.21, "lambda_by_the_element_that_moves": {"Zr": 0.08, "Co": 0.08, "Si": 0.06}, "three_lowest_branches_share_of_lambda_percent": 36, "most_strongly_coupled_share_of_the_zone_that_gives_half_of_lambda_percent": 45, "superconducting_temperature_K": 0.0, "superconducting_temperature_at_other_mu_star_K": {"0.10": 0, "0.16": 0}, "superconducting_temperature_anisotropic_K": 0.0, "sommerfeld_coefficient_with_phonon_enhancement_mJ_per_K2_per_mol_of_formula_units": 5.9, "states_of_both_spins_at_fermi_level_per_eV_per_atom": 0.41, "plasma_energy_eV": 4.4, "root_mean_square_fermi_speed_1e6_m_per_s": 0.49, "coupling_weighted_logarithmic_mean_phonon_energy_meV": 25, "coupling_weighted_root_mean_square_phonon_energy_meV": 31, "lambda_times_mean_square_phonon_energy_meV2": 210, "phonon_energy_below_which_half_of_lambda_lies_meV": 21, "highest_phonon_energy_meV": 63}, "ground_state": {"method": "r²SCAN", "program": "dft", "energy_above_hull_meV_per_atom": 0, "magnetic_order": "none"}, "notes_on_the_results": {"notes": ["With an eighth of the points on the mesh for the Fermi surface, λ comes out 2% lower. The full mesh's density of states is within 3% of the converged one. The phonons' own mesh wasn't refined. The phonons were calculated directly at none of the wavevectors that would double the primitive cell, so an instability there could be missed."]}, "run_times": {"this_property": ["r²SCAN single point, 2 runs (5 atoms): 7 s (147 k-points) and 10 s (1,600 k-points) on 4 vCPUs (AMD EPYC).", "r²SCAN relaxation (5 atoms, 576 k-points, 2 steps): 8 s on 4 vCPUs (AMD EPYC).", "r²SCAN DFPT electron–phonon coupling with its ground state, Boltzmann resistivity and Eliashberg equations (5 atoms, 9×9×9 k-mesh, 3×3×3 q-mesh, 22×22×22 fine k- and q-mesh): 19 min on 60 vCPUs (Intel Xeon).", "Together these used 19 vCPU-hours."]}}